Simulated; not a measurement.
{"formula": "NaSrRhH6", "space_group": "F-43m", "property": "refractive index and optical absorption", "method": {"name": "r²SCAN by independent particles, moved to HSE06's gap, without excitons, local fields, phonons or spin–orbit coupling", "program": "dft", "known_error": "In our tests on 54 crystals with direct gaps over 1.2 eV, it missed the refractive index measured below the gap by 3% on average, while Abbe numbers were about a quarter too high, and absorption near the edge was often only half the measured."}, "notes": ["If this gap lies between the filled and the empty d levels of Rh, excitations within that shell can absorb light far below it.", "The onsets share the error of HSE06's gap. In our tests on 13 compounds of Ru, Rh or Os without moments, to which it gave under 2.3 eV, HSE06's gap was always wider than the measured one, by 0.35 eV on average.", "The remaining notes are on the crystal's structure and ground state.", "The gap in r²SCAN is typically 20 to 30% too narrow, by our tests."], "caution": "Some of these results are doubtful; see the notes after them.", "structure": {"cell": {"a": 7.435}, "sites": [["Na", "4a", 0, 0, 0], ["Sr", "4b", 0.5, 0.5, 0.5], ["Rh", "4c", 0.25, 0.25, 0.25], ["H", "24g", 0.0272, 0.25, 0.25]], "relaxed_in": "r²SCAN", "starting_structure": "a calculated one, made by putting other elements into a structure from the Materials Project or the Crystallography Open Database and relaxing it with the learned potential PET-OMat"}, "values": {"refractive_index_at_long_wavelengths": 1.91, "electronic_permittivity": 3.64, "refractive_index_at_589_nm": 1.96, "abbe_number": 27, "onset_of_direct_absorption_at_1_per_μm_eV": 4.95, "onset_above_band_gap_eV": 0.59, "onset_of_direct_absorption_at_10_per_μm_eV": 5.22, "direct_absorption_at_589_nm_per_μm": 0, "efficiency_of_an_ideal_solar_cell_0.5_μm_thick_by_direct_absorption_percent": 0.0}, "ground_state": {"method": "r²SCAN", "program": "dft", "energy_above_hull_meV_per_atom": 0, "magnetic_order": "none"}, "notes_on_the_results": {"notes": ["Every transition is moved up by 1.16 eV, which makes the least direct gap 4.67 eV, as in HSE06. The band gap in HSE06 is 4.36 eV, and without phonons nothing is absorbed between the two.", "The transition across r²SCAN's least direct gap, at X, is forbidden or nearly so: its Kane energy 2|p|²/m is under 0.01 eV. The first transition at that point whose mean Kane energy is 1 eV or more lies 0.49 eV higher.", "Up to 12 eV, the mean ε₂, smoothed by 0.1 eV, has peaks of 7.5 at 6.7 eV, 5.8 at 9.2 eV and 3.1 at 10.5 eV.", "Spin–orbit coupling, which is left out, narrows the least direct gap by 0.08 eV, and may move the onsets by as much."]}, "run_times": {"this_property": ["HSE06 single point with band energies (9 atoms, 4×4×4 k-mesh, bands at 1 k-point): 8 s on 16 vCPUs (AMD EPYC).", "r²SCAN single point with independent-particle optics (9 atoms, 6×6×6 k-mesh, 56 bands, k·p interpolation between the k-points): 17 s on 4 vCPUs (Intel Xeon).", "r²SCAN single point with independent-particle optics (9 atoms, 6×6×6 k-mesh, 1 k-point for the optics, 26 empty bands): 7 s on 4 vCPUs (Intel Xeon).", "Together these used 3.7 vCPU-minutes."]}}